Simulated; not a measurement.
{"formula": "K2PdSe2", "space_group": "Immm", "property": "Seebeck coefficient against doping and temperature", "of": {"carriers": "electrons"}, "method": {"name": "Boltzmann equation at a constant relaxation time, on HSE06's bands with spin–orbit coupling, as our own script fitted them to its levels and r²SCAN's", "program": "The DFT code and BoltzTraP2 26.3.1", "known_error": "In our only tests with gaps over 1 eV in r²SCAN, on three oxides and TiCoSb, whose gaps reach 2.2 eV, it fell short of all 14 measured coefficients, typically by a third."}, "notes": ["BoltzTraP2 interpolated the bands from 545 k-points that symmetry leaves distinct, and misses further points near the edges by about 1 meV.", "Each mass is that of one parabolic band with as many electrons and the same conductivity or Seebeck coefficient.", "While one sign of carrier conducts, the coefficient depends on how the relaxation time changes with energy, and not on its length. The second set of values has scattering in proportion to the density of states, which in doped crystals missed measurements by more, nearly always falling short, and sometimes had the wrong sign.", "The highest power factor is sought among the dopings of 10¹⁷ to 10²¹ per cm³ that give the coefficient the carriers' own sign, and leave the Fermi level within 0.5 eV of the gap.", "Doping only moves the Fermi level in the static crystal's bands, which is crude at 10²¹ per cm³. Phonon drag and polarons are left out, and whether the crystal can be so doped or so heated isn't calculated."], "caution": "Some of these results are doubtful; see the notes after them.", "values": {"net_doping_per_cm3": [1e+18, 1e+19, 1e+20, 1e+21], "seebeck_coefficient_microvolt_per_K": {"300 K": [-602, -404, -210, -47], "600 K": [-669, -471, -273, -88], "900 K": [-706, -508, -310, -118]}, "seebeck_coefficient_with_scattering_by_density_of_states_microvolt_per_K": {"300 K": [-567, -371, -188, -41], "600 K": [-652, -454, -258, -76], "900 K": [-690, -492, -294, -102]}, "seebeck_coefficient_by_axis_microvolt_per_K": {"a": {"300 K": [-602, -404, -210, -47], "600 K": [-669, -471, -274, -87], "900 K": [-706, -508, -310, -118]}, "b": {"300 K": [-602, -405, -210, -47], "600 K": [-670, -472, -274, -88], "900 K": [-707, -509, -311, -119]}, "c": {"300 K": [-522, -324, -128, 5], "600 K": [-582, -384, -186, -12], "900 K": [-619, -421, -223, -42]}}, "conductivity_over_relaxation_time_1e18_per_ohm_m_s": {"300 K": [0.052, 0.52, 5.1, 48], "600 K": [0.05, 0.5, 4.9, 46], "900 K": [0.048, 0.48, 4.8, 45]}, "conductivity_over_relaxation_time_by_axis_1e18_per_ohm_m_s": {"a": {"300 K": [0.087, 0.87, 8.7, 81], "600 K": [0.084, 0.84, 8.4, 79], "900 K": [0.081, 0.81, 8.1, 76]}, "b": {"300 K": [0.067, 0.66, 6.6, 62], "600 K": [0.064, 0.64, 6.4, 60], "900 K": [0.062, 0.62, 6.2, 58]}, "c": {"300 K": [0.0018, 0.018, 0.14, 0.27], "600 K": [0.00088, 0.0087, 0.076, 0.25], "900 K": [0.00056, 0.0056, 0.051, 0.23]}}, "undoped_seebeck_coefficient_microvolt_per_K": {"900 K": -249}, "undoped_seebeck_coefficient_with_scattering_by_density_of_states_microvolt_per_K": {"900 K": -305}, "undoped_seebeck_coefficient_by_axis_microvolt_per_K": {"a": {"900 K": -585}, "b": {"900 K": 21}, "c": {"900 K": 259}}, "undoped_conductivity_over_relaxation_time_1e18_per_ohm_m_s": {"900 K": 0.00097}, "undoped_conductivity_over_relaxation_time_by_axis_1e18_per_ohm_m_s": {"a": {"900 K": 0.0013}, "b": {"900 K": 0.0016}, "c": {"900 K": 1.7e-05}}, "undoped_carriers_of_each_sign_per_cm3": {"900 K": 1.2e+16}, "fermi_level_above_the_conduction_band_bottom_eV": {"300 K": [-0.12, -0.06, 0.01, 0.17], "600 K": [-0.29, -0.17, -0.04, 0.16], "900 K": [-0.47, -0.29, -0.1, 0.15]}, "conductivity_mass_in_electron_masses": {"300 K": [0.54, 0.54, 0.55, 0.59], "600 K": [0.57, 0.57, 0.57, 0.61], "900 K": [0.59, 0.59, 0.59, 0.63]}, "seebeck_mass_in_electron_masses": {"300 K": [2.3, 2.3, 2.2, 1.6], "600 K": [1.9, 1.9, 1.9, 1.5], "900 K": [1.7, 1.7, 1.7, 1.5]}, "highest_power_factor_over_relaxation_time_1e10_W_per_m_K2_s": {"300 K": 24, "600 K": 48, "900 K": 70}, "doping_at_that_power_factor_per_cm3": {"300 K": 2e+20, "600 K": 4e+20, "900 K": 5e+20}, "seebeck_coefficient_at_that_power_factor_microvolt_per_K": {"300 K": -160, "600 K": -167, "900 K": -170}, "gap_of_these_bands_eV": 1.62}, "structure": {"cell": {"a": 3.752, "b": 7.364, "c": 9.572}, "sites": [["K", "4i", 0, 0, 0.3033], ["Pd", "2b", 0, 0.5, 0.5], ["Se", "4g", 0, 0.2227, 0]], "relaxed_in": "r²SCAN+rVV10", "starting_structure": "a calculated one from the Materials Project"}, "ground_state": {"method": "r²SCAN+rVV10", "program": "dft", "energy_above_hull_meV_per_atom": 0, "magnetic_order": "none"}, "notes_on_the_results": {"notes": ["The bands are r²SCAN's, corrected by a fit to HSE06's own levels at 74 k-points. Near the edges the fit misses a point that is left out of it by about 8 meV, on average.", "The bands have a gap of 1.62 eV, against a gap of 1.05 eV in r²SCAN with spin–orbit coupling.", "Within 0.3 eV of their bottom, the conduction bands have minima at a point near k = (0.26, 0.49, 0.01) (4 valleys). Here k is in the reciprocal axes of the conventional cell. Valleys with a barrier of under 15 meV between them count as one.", "The undoped values hang on the gap, and the coefficient above all on the assumption that electrons and holes have the same relaxation time. At 900 K they hold only for a perfect crystal, since a real one's defects can outnumber so few carriers. At 300 and 600 K the gap is too wide for the sums to give them.", "The values without an axis are for grains of all orientations side by side. It can conduct under 5% as well along c as it does at best, so the coefficient there is of little use.", "The remaining notes are on the crystal's structure and ground state.", "Learned potentials relaxed some other structures of this formula and put them higher, and DFT didn't calculate them, so one may still be lower.", "At its size, the gap in r²SCAN+rVV10 is typically 20 to 40% too narrow, by our tests, and can be under half the real one."]}, "run_times": {"this_property": ["r²SCAN single point, 2 runs (5 atoms): 5 s (72 k-points) and 8 s (288 k-points) on 4 vCPUs (AMD EPYC).", "r²SCAN single point with band energies, 3 runs (5 atoms, 72 k-points): from 7 s (bands at 55 k-points) to 9 s (bands at 102 k-points) on 4 vCPUs (AMD EPYC), summing to 23 s.", "r²SCAN+SOC single point with band energies, 5 runs (5 atoms, 72 k-points): from 11 s (bands at 54 k-points) to 18 s (bands at 146 k-points) on 16 vCPUs (AMD EPYC), summing to 73 s.", "r²SCAN+SOC single point with band energies, 3 runs (5 atoms, 72 k-points): from 10 s (bands at 13 k-points) to 19 s (bands at 33 k-points) on 4 vCPUs (AMD EPYC), summing to 42 s.", "Gaussian-process model of a hybrid's correction to the bands, 4 runs: 1 to 2 s each on 4 vCPUs (AMD EPYC), summing to 7 s.", "HSE06+SOC single point with band energies, 3 runs (5 atoms, 45 k-points, light settings): from 40 s to 60 s (both of those: bands at 19 k-points) on 16 vCPUs (AMD EPYC), summing to 2.4 min.", "BoltzTraP2, band interpolation and Boltzmann transport (5 atoms, 4 bands, 545 irreducible k-points): 6 s on 4 vCPUs (AMD EPYC).", "BoltzTraP2, band interpolation and search for valleys (5 atoms, 4 bands, 545 irreducible k-points): 4 s on 4 vCPUs (AMD EPYC).", "Together these used 64 vCPU-minutes."]}}